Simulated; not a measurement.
{"formula": "C15H17N3O4", "space_group": "P-1", "property": "electric field gradients and quadrupole couplings", "method": {"name": "r²SCAN+rVV10", "program": "dft", "known_error": "In our tests on 74 crystals, 83 quadrupole couplings of various elements lay typically 10% from the measured ones, and within 25% four times in five, though small ones can be far off."}, "notes": ["The gradients are for atoms at rest. Vzz is the tensor's principal value of largest size. A coupling is the size of eQVzz/h, for the isotope's tabulated quadrupole moment Q (Stone, IAEA, INDC(NDS)-0833, 2021). A site's number counts its element's sites in the structure's order.", "Our tests had no ²H, and no ¹⁴N in a molecule. Where water or a CH₃, NH₃ or NH₄ group turns, a measured coupling is an average, and can be far smaller.", "The remaining notes are on the crystal's structure and ground state.", "In a crystal of molecules, the gap in r²SCAN+rVV10 was typically 35 to 45% narrower than by G₀W₀ in our tests."], "caution": "Some of these results are doubtful; see the notes after them.", "values": {"sites": {"C1": {"Vzz_1e21_V_per_m2": 3.07, "asymmetry": 0.09}, "C2": {"Vzz_1e21_V_per_m2": 3.23, "asymmetry": 0.01}, "C3": {"Vzz_1e21_V_per_m2": 4.86, "asymmetry": 0.1}, "C4": {"Vzz_1e21_V_per_m2": 3.05, "asymmetry": 0.18}, "C5": {"Vzz_1e21_V_per_m2": 3.56, "asymmetry": 0.88}, "C6": {"Vzz_1e21_V_per_m2": -3.18, "asymmetry": 0.49}, "C7": {"Vzz_1e21_V_per_m2": 2.99, "asymmetry": 0.21}, "C8": {"Vzz_1e21_V_per_m2": 2.94, "asymmetry": 0.19}, "C9": {"Vzz_1e21_V_per_m2": -0.31, "asymmetry": 0.64}, "C10": {"Vzz_1e21_V_per_m2": 1.97, "asymmetry": 0.84}, "C11": {"Vzz_1e21_V_per_m2": 2.69, "asymmetry": 0.31}, "C12": {"Vzz_1e21_V_per_m2": 4.85, "asymmetry": 0.02}, "C13": {"Vzz_1e21_V_per_m2": -2.94, "asymmetry": 0.46}, "C14": {"Vzz_1e21_V_per_m2": 3.77, "asymmetry": 0.34}, "C15": {"Vzz_1e21_V_per_m2": 2.47, "asymmetry": 0.23}, "H1": {"Vzz_1e21_V_per_m2": 2.77, "asymmetry": 0.06, "isotope": "2H", "quadrupole_coupling_size_MHz": 0.192, "highest_NQR_line_MHz": 0.146}, "H2": {"Vzz_1e21_V_per_m2": 2.82, "asymmetry": 0.06, "isotope": "2H", "quadrupole_coupling_size_MHz": 0.195, "highest_NQR_line_MHz": 0.149}, "H3": {"Vzz_1e21_V_per_m2": 2.69, "asymmetry": 0.07, "isotope": "2H", "quadrupole_coupling_size_MHz": 0.186, "highest_NQR_line_MHz": 0.143}, "H4": {"Vzz_1e21_V_per_m2": 2.75, "asymmetry": 0.07, "isotope": "2H", "quadrupole_coupling_size_MHz": 0.19, "highest_NQR_line_MHz": 0.146}, "H5": {"Vzz_1e21_V_per_m2": 3.1, "asymmetry": 0.12, "isotope": "2H", "quadrupole_coupling_size_MHz": 0.214, "highest_NQR_line_MHz": 0.167}, "H6": {"Vzz_1e21_V_per_m2": 1.94, "asymmetry": 0.19, "isotope": "2H", "quadrupole_coupling_size_MHz": 0.134, "highest_NQR_line_MHz": 0.107}, "H7": {"Vzz_1e21_V_per_m2": 2.68, "asymmetry": 0.07, "isotope": "2H", "quadrupole_coupling_size_MHz": 0.185, "highest_NQR_line_MHz": 0.142}, "H8": {"Vzz_1e21_V_per_m2": 2.93, "asymmetry": 0.06, "isotope": "2H", "quadrupole_coupling_size_MHz": 0.202, "highest_NQR_line_MHz": 0.155}, "H9": {"Vzz_1e21_V_per_m2": 2.82, "asymmetry": 0.09, "isotope": "2H", "quadrupole_coupling_size_MHz": 0.195, "highest_NQR_line_MHz": 0.15}, "H10": {"Vzz_1e21_V_per_m2": 2.93, "asymmetry": 0.22, "isotope": "2H", "quadrupole_coupling_size_MHz": 0.203, "highest_NQR_line_MHz": 0.163}, "H11": {"Vzz_1e21_V_per_m2": 2.88, "asymmetry": 0.06, "isotope": "2H", "quadrupole_coupling_size_MHz": 0.199, "highest_NQR_line_MHz": 0.152}, "H12": {"Vzz_1e21_V_per_m2": 2.9, "asymmetry": 0.06, "isotope": "2H", "quadrupole_coupling_size_MHz": 0.201, "highest_NQR_line_MHz": 0.154}, "H13": {"Vzz_1e21_V_per_m2": 3.17, "asymmetry": 0.19, "isotope": "2H", "quadrupole_coupling_size_MHz": 0.219, "highest_NQR_line_MHz": 0.175}, "H14": {"Vzz_1e21_V_per_m2": 2.73, "asymmetry": 0.06, "isotope": "2H", "quadrupole_coupling_size_MHz": 0.189, "highest_NQR_line_MHz": 0.144}, "H15": {"Vzz_1e21_V_per_m2": 2.92, "asymmetry": 0.08, "isotope": "2H", "quadrupole_coupling_size_MHz": 0.202, "highest_NQR_line_MHz": 0.155}, "H16": {"Vzz_1e21_V_per_m2": 2.83, "asymmetry": 0.1, "isotope": "2H", "quadrupole_coupling_size_MHz": 0.196, "highest_NQR_line_MHz": 0.151}, "H17": {"Vzz_1e21_V_per_m2": 2.78, "asymmetry": 0.04, "isotope": "2H", "quadrupole_coupling_size_MHz": 0.192, "highest_NQR_line_MHz": 0.146}, "O1": {"Vzz_1e21_V_per_m2": 16.8, "asymmetry": 0.51, "isotope": "17O", "quadrupole_coupling_size_MHz": 10.4, "highest_NQR_line_MHz": 2.99}, "O2": {"Vzz_1e21_V_per_m2": 12.4, "asymmetry": 0.13, "isotope": "17O", "quadrupole_coupling_size_MHz": 7.66, "highest_NQR_line_MHz": 2.29}, "O3": {"Vzz_1e21_V_per_m2": -13.4, "asymmetry": 0.33, "isotope": "17O", "quadrupole_coupling_size_MHz": 8.31, "highest_NQR_line_MHz": 2.44}, "O4": {"Vzz_1e21_V_per_m2": 16.4, "asymmetry": 0.63, "isotope": "17O", "quadrupole_coupling_size_MHz": 10.2, "highest_NQR_line_MHz": 2.86}, "N1": {"Vzz_1e21_V_per_m2": -6.86, "asymmetry": 0.41, "Vzz_axis": "at 89° to the line to its nearest atom, an H", "isotope": "14N", "quadrupole_coupling_size_MHz": 3.39, "highest_NQR_line_MHz": 2.89}, "N2": {"Vzz_1e21_V_per_m2": -6.07, "asymmetry": 0.8, "Vzz_axis": "at 55° to its shortest bond (to C)", "isotope": "14N", "quadrupole_coupling_size_MHz": 3.0, "highest_NQR_line_MHz": 2.85}, "N3": {"Vzz_1e21_V_per_m2": 5.37, "asymmetry": 0.86, "Vzz_axis": "at 33° to its shortest bond (to C)", "isotope": "14N", "quadrupole_coupling_size_MHz": 2.66, "highest_NQR_line_MHz": 2.56}}}, "structure": {"cell": {"a": 4.835, "b": 10.979, "c": 13.434, "alpha": 94.09, "beta": 89.06, "gamma": 97.84}, "sites": [["C", "2i", 0.0207, 0.3497, 0.3978], ["C", "2i", 0.027, 0.1304, 0.3962], ["C", "2i", 0.0415, 0.3864, 0.1383], ["C", "2i", 0.0724, 0.769, 0.6416], ["C", "2i", 0.1022, 0.7503, 0.2999], ["C", "2i", 0.1956, 0.7482, 0.9884], ["C", "2i", 0.2141, 0.3674, 0.4745], ["C", "2i", 0.2231, 0.1486, 0.4717], ["C", "2i", 0.2261, 0.8631, 0.0418], ["C", "2i", 0.3256, 0.79, 0.3722], ["C", "2i", 0.3225, 0.2678, 0.5118], ["C", "2i", 0.3184, 0.0785, 0.1617], ["C", "2i", 0.4271, 0.8798, 0.1156], ["C", "2i", 0.4638, 0.7075, 0.412], ["C", "2i", 0.472, 0.3165, 0.919], ["H", "2i", 0.0442, 0.9622, 0.6351], ["H", "2i", 0.0537, 0.5712, 0.6316], ["H", "2i", 0.0959, 0.4593, 0.0876], ["H", "2i", 0.1432, 0.5965, 0.818], ["H", "2i", 0.0964, 0.9312, 0.0256], ["H", "2i", 0.1779, 0.184, 0.7777], ["H", "2i", 0.0996, 0.0447, 0.1763], ["H", "2i", 0.2216, 0.7839, 0.7021], ["H", "2i", 0.2143, 0.3818, 0.1879], ["H", "2i", 0.1938, 0.3894, 0.8373], ["H", "2i", 0.2835, 0.4597, 0.5065], ["H", "2i", 0.3004, 0.0697, 0.5001], ["H", "2i", 0.3518, 0.4893, 0.935], ["H", "2i", 0.344, 0.1113, 0.087], ["H", "2i", 0.3668, 0.8881, 0.3922], ["H", "2i", 0.39, 0.1528, 0.2168], ["H", "2i", 0.4066, 0.6114, 0.3858], ["O", "2i", 0.0057, 0.7318, 0.9159], ["O", "2i", 0.022, 0.1569, 0.7267], ["O", "2i", 0.0353, 0.6426, 0.2679], ["O", "2i", 0.5108, 0.0163, 0.8263], ["N", "2i", 0.3269, 0.4054, 0.8965], ["N", "2i", 0.3427, 0.6586, 0.0054], ["N", "2i", 0.4213, 0.2083, 0.8643]], "relaxed_in": "r²SCAN+rVV10", "starting_structure": "a measured one from the Crystallography Open Database"}, "ground_state": {"method": "r²SCAN+rVV10", "program": "dft", "energy_above_hull_meV_per_atom": 193, "magnetic_order": "none"}, "notes_on_the_results": {"notes": ["By Löwdin's projections, N1's p orbital along the axis of Vzz holds 1.66 electrons, and the two across it 1.29 each on average; N2's p orbital along the axis of Vzz holds 1.56 electrons, and the two across it 1.24 each on average; N3's p orbital along the axis of Vzz holds 1.12 electrons, and the two across it 1.44 each on average. These counts move charge from anions to cations, so they compare only between sites with like neighbours, and to about 0.03 electron. In our tests such counts followed large changes of a gradient, but not always those of about 10%.", "Where the asymmetry is near 1, Vzz's sign and axis say little.", "The remaining notes are on the crystal's structure and ground state.", "Its volume ends 9% smaller than in the measured structure from which it began. The calculation leaves out thermal and zero-point expansion."]}, "run_times": {"this_property": ["r²SCAN+rVV10 single point with electric field gradients (78 atoms, 64 k-points): 29 s on 16 vCPUs (AMD EPYC).", "r²SCAN+rVV10 single point (78 atoms, 64 k-points): 58 s on 16 vCPUs (AMD EPYC).", "Together these used 23 vCPU-minutes."]}}